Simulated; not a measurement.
{"formula": "P2Se5", "space_group": "P2_1/c", "property": "relaxed structure and ground state", "method": {"name": "RPBE", "program": "dft", "in_general": "The crystal is relaxed with density functional theory in a plane-wave PAW code, using RPBE, a GGA functional, with spin. DFT starts from a learned potential's guess (PET-MAD or PET-OMat) where that lies near the starting structure, and from the starting structure too where the guess goes far. A few collinear magnetic orders are tried wherever a moment survives, and the relaxation keeps the starting symmetry unless such an order lowers it. All this is at 0 K, for perfectly ordered crystals, without zero-point energy, spin–orbit coupling, a Hubbard U or long-range dispersion forces."}, "caution": "Some of these results are doubtful; see the notes after them.", "values": {"volume_Å3_per_atom": 52.23, "density_g_per_cm3": 2.07, "formation_energy_eV_per_atom": -0.047, "band_gap_eV": 1.54, "least_direct_gap_eV": 1.56, "magnetic_order": "none"}, "structure": {"cell": {"a": 8.129, "b": 26.357, "c": 7.591, "beta": 115.94}, "sites": [["P", "4e", 0.2034, 0.0601, 0.2786], ["P", "4e", 0.2238, 0.1648, 0.5447], ["Se", "4e", 0.028, 0.6803, 0.2388], ["Se", "4e", 0.0432, 0.6044, 0.4306], ["Se", "4e", 0.2114, 0.0789, 0.576], ["Se", "4e", 0.5269, 0.6744, 1.0121], ["Se", "4e", 0.5411, 0.5986, 0.2037]], "relaxed_in": "RPBE", "starting_structure": "a measured one from the Crystallography Open Database", "before_relaxation": {"space_group": "P2_1/c", "cell": {"a": 6.944, "b": 20.42, "c": 5.836, "beta": 114.15}, "sites": [["P", "4e", 0.2165, 0.0462, 0.2966], ["P", "4e", 0.2263, 0.1668, 0.6957], ["Se", "4e", 0.0584, 0.6918, 0.1571], ["Se", "4e", 0.0705, 0.6048, 0.4359], ["Se", "4e", 0.2267, 0.0569, 0.6822], ["Se", "4e", 0.495, 0.6908, 0.8925], ["Se", "4e", 0.4959, 0.6034, 0.1653]]}}, "measured": ["Measured at 295 K: a = 6.944 Å, b = 20.420 Å, c = 5.836 Å and β = 114.15° (Blachnik et al., Acta Crystallographica C, 1994; COD 2009739). The relaxed volume is 93.7% larger. In the measured cell, the relaxed fractional coordinates put the farthest atom 0.88 Å from its measured place. One Se atom's nearest Se in the measured crystal lies at 2.39 Å, and in the relaxed one those two lie 2.45 Å apart. Either the calculation or the measurement may be at fault, since published coordinates are often much less sure than the cell."], "notes_on_the_results": {"notes": ["Relaxed P₂Se₅: space group P2_1/c, 28 atoms in the primitive cell, 52.23 Å³ per atom, 2.07 g/cm³", "Neighbours: P1 and P2 have 3 Se at 2.26 to 2.28 Å. Se1, Se2, Se4 and Se5 have 1 P at 2.26 to 2.27 Å and 1 Se at 2.44 to 2.45 Å (P–Se–Se 102°). Se3 has 2 P at 2.28 Å (96° apart).", "The strongest bonds, judged by their lengths, form separate P₂Se₅ groups, and the shortest contact between those is Se–Se at 4.80 Å.", "DFT ends in this structure from a learned potential's guess, which lay near the starting structure.", "Formation energy: −0.047 eV per atom, from black P (space group Cmce; measured enthalpies usually start from red P or else from white P, which lies higher) and trigonal Se (space group P3_121).", "Magnetism: no moments survive from a start with parallel spins.", "Band gap (RPBE): 1.54 eV, indirect, from the zone-boundary point k = (0, 0, 0.5) to the zone-boundary point k = (0.5, 0, 0). The least direct gap is 1.56 eV, at the zone-boundary point k = (0.5, 0, 0). Here k is in the reciprocal axes of the conventional cell."], "on_the_method": {"caveats": ["Its layers, chains or molecules are all but unbound in this functional, so its volume probably depends on where the relaxation stopped."]}}, "run_times": {"this_calculation": ["RPBE single point (28 atoms, 12 k-points, spin-polarised): 27 s on 4 vCPUs (AMD EPYC).", "RPBE relaxation, 3 runs (28 atoms): from 7 s (9 k-points, 2 steps) to 1.8 min (12 k-points, 16 steps) on 16 vCPUs, summing to 2.5 min.", "RPBE single point with band energies, 2 runs (28 atoms, 9 k-points): 45 s (bands at 28 k-points) and 48 s (bands at 55 k-points) on 16 vCPUs.", "Together these used 67 vCPU-minutes."]}}